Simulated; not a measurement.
{"formula": "TaN", "space_group": "Fm-3m", "property": "relaxed structure and ground state", "method": {"name": "PBE0", "program": "dft", "in_general": "The crystal is relaxed with density functional theory in a plane-wave PAW code, using PBE0, a hybrid functional with a quarter of exact exchange, with spin. DFT starts from a learned potential's guess (PET-MAD or PET-OMat) where that lies near the starting structure, and from the starting structure too where the guess goes far. A few collinear magnetic orders are tried wherever a moment survives, and the relaxation keeps the starting symmetry unless such an order lowers it. All this is at 0 K, for perfectly ordered crystals, without zero-point energy, spin–orbit coupling, a Hubbard U or long-range dispersion forces. Here r²SCAN relaxes each crystal first and searches its magnetic orders. PBE0 then relaxes it again on a coarser k-mesh, and its energy is corrected to the usual mesh by the change that r²SCAN shows between the two. In HSE06, where we tested it, that leaves an error of about 2 meV per atom in an insulator, and up to 20 in a metal. Where both functionals give a crystal no moments and a gap of over 0.15 eV, and r²SCAN shows that the coarser mesh displaces its structure, that is corrected in the same way."}, "notes": ["PBE0 began from r²SCAN's result, and ran on a coarser k-mesh. Its energy is corrected to the usual mesh by the change that r²SCAN shows between the two, which in a metal leaves it uncertain by 5 to 20 meV per atom."], "values": {"volume_Å3_per_atom": 10.51, "density_g_per_cm3": 15.4, "formation_energy_eV_per_atom": -0.878, "band_gap_eV": 0.0, "magnetic_order": "none"}, "structure": {"cell": {"a": 4.381}, "sites": [["Ta", "4a", 0, 0, 0], ["N", "4b", 0.5, 0.5, 0.5]], "relaxed_in": "PBE0", "starting_structure": "a calculated one from the Materials Project", "before_relaxation": {"space_group": "Fm-3m", "cell": {"a": 4.423}, "sites": [["Ta", "4a", 0, 0, 0], ["N", "4b", 0.5, 0.5, 0.5]]}}, "notes_on_the_results": {"notes": ["Relaxed TaN: space group Fm-3m, 2 atoms in the primitive cell, 10.51 Å³ per atom, 15.40 g/cm³", "Neighbours: Ta has 6 N at 2.19 Å and 12 Ta at 3.10 Å [TaN₆ octahedron]. N has 6 Ta at 2.19 Å.", "Formation energy: −0.878 eV per atom, from bcc Ta (space group Im-3m) and N₂ molecules.", "Magnetism: no moments. No lower state with moments came from a search in r²SCAN, or from a start with high spins in PBE0. PBE0 wasn't started with opposed spins, with which it often opens a gap in a salt whose d levels are partly filled. So such a state may lie lower.", "r²SCAN had relaxed the crystal to 10.62 Å³ per atom.", "Band gap (PBE0): none, so it is a metal."]}, "run_times": {"this_calculation": ["r²SCAN single point, 6 runs (2 atoms): from 2 s (432 k-points, spin-polarised) to 6 s (14×14×14 k-mesh, spin-polarised, light settings) on 4 vCPUs, summing to 19 s.", "r²SCAN relaxation, 2 runs (2 atoms, 4 steps): 5 s (16×16×16 k-mesh) and 22 s (21×21×21 k-mesh) on 4 vCPUs.", "r²SCAN+U single point, 12 runs: from 2 s (2 atoms, 432 k-points, spin-polarised) to 13 s (4 atoms, 1,372 k-points, spin-polarised, light settings) on 4 vCPUs (AMD EPYC), summing to 63 s.", "r²SCAN+U search for the lowest filling of the orbitals (2 atoms, 5×5×5 k-mesh, spin-polarised, light settings): 4 s on 4 vCPUs (AMD EPYC).", "PBE0 single point, 4 runs (2 atoms, 2,000 k-points): from 14 s to 23 s (spin-polarised) on 16 vCPUs (AMD EPYC), summing to 73 s.", "PBEsol+U single point (2 atoms, 5×5×5 k-mesh, spin-polarised): 1 s on 4 vCPUs (Intel Xeon).", "PBE0 relaxation (2 atoms, 2,000 k-points, 4 steps): 69 s on 16 vCPUs (AMD EPYC).", "Together these used 45 vCPU-minutes."]}}